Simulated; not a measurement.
{"formula": "VPd5", "space_group": "Cmmm", "property": "magnetic ordering temperature, exchange couplings and magnons", "method": {"name": "r²SCAN linear response, with a classical Monte Carlo", "program": "The DFT code and UppASD 6.0.2"}, "notes": ["The spins are turned slightly, with all the electrons free to relax, and the energy is mapped on E = −Σ J e·e over pairs of unit vectors, so a positive J favours parallel spins.", "The model leaves out anisotropy, which can hold a collinear order against a small gain.", "The Curie–Weiss temperature is much rougher than an ordering temperature, and can have the wrong sign where couplings compete.", "A coupling's neighbours are the number of such pairs that an atom of its first site has, on average.", "The remaining notes are on the crystal's structure and ground state.", "r²SCAN can give a metal moments that are too large, or that the real one lacks, and can choose the wrong order."], "caution": "Some of these results are doubtful; see the notes after them.", "values": {"neel_temperature_K": null, "mean_field_temperature_K": null, "curie_weiss_temperature_K": 219, "model_keeps_the_order": false, "magnon_bandwidth_meV": null, "mean_spins_with_what_they_induce_μB": {"V": 1.43}, "chief_couplings": [{"pair": "V–V", "distance_Å": 3.88, "neighbours": 2, "spins": "opposed", "J_meV": -9.5}, {"pair": "V–V", "distance_Å": 3.88, "neighbours": 2, "spins": "opposed", "J_meV": -4.0}, {"pair": "V–V", "distance_Å": 5.49, "neighbours": 4, "spins": "parallel", "J_meV": 16.1}, {"pair": "V–V", "distance_Å": 6.15, "neighbours": 4, "spins": "half opposed", "J_meV": -0.6}, {"pair": "V–V", "distance_Å": 7.27, "neighbours": 8, "spins": "half opposed", "J_meV": 2.2}, {"pair": "V–V", "distance_Å": 7.76, "neighbours": 2, "spins": "parallel", "J_meV": -1.2}, {"pair": "V–V", "distance_Å": 8.24, "neighbours": 4, "spins": "half opposed", "J_meV": -1.3}, {"pair": "V–V", "distance_Å": 8.68, "neighbours": 4, "spins": "opposed", "J_meV": 1.1}]}, "structure": {"cell": {"a": 3.878, "b": 11.662, "c": 3.89}, "sites": [["V", "2a", 0, 0, 0], ["Pd", "2c", 0.5, 0, 0.5], ["Pd", "4i", 0, 0.3388, 0], ["Pd", "4j", 0, 0.1638, 0.5]], "relaxed_in": "r²SCAN", "starting_structure": "a calculated one, made by putting other elements into a structure from the Materials Project or the Crystallography Open Database and relaxing it with the learned potential PET-OMat"}, "ground_state": {"method": "r²SCAN", "program": "dft", "energy_above_hull_meV_per_atom": 0, "magnetic_order": "antiferromagnetic"}, "notes_on_the_results": {"notes": ["In this calculation it is a metal.", "All of one atom's couplings add up to: V +84.8 meV. In such a sum each counts as positive where it favours this order. The model fades them out between 12 and 24 Å, and each sum is of the faded ones, though the chief couplings are given whole. In the model, parallel spins lie 14 meV per spin above this order, with the structure held.", "Cooled in UppASD, the model ends in a spiral or canted state, 1.0 meV per spin below this order. That gain is 2.4% of the cooled state's energy. In that state the V–V pairs at 7.27 Å that are opposed in this order have a mean cosine of 0.00, and the V–V pairs at 7.27 Å that are parallel in this order have a mean cosine of 0.00.", "In a classical Monte Carlo (UppASD) the cooled state orders at 210 K, against 334 K in mean field. Since that state isn't the collinear order that was calculated, neither of its temperatures is given as a value. Couplings from small turns may not hold so far from the calculated order, so they suggest only that turning some spins would lower it.", "The response is on a k-mesh of 486 points, with a smearing of 0.1 eV.", "A metal's distant couplings converge slowly. In our test on 142 metals of up to 16 atoms, by the force theorem, a k-mesh 1.5 times as fine, with the couplings faded out by 36 Å, changed the mean-field temperature by a median 1%. It changed those stiffnesses and magnon speeds that we would give as values by a median 3%, and one in ten by over 14%, and it reversed the order's stability against small turns in 9 of the metals."]}, "run_times": {"this_property": ["r²SCAN single point (12 atoms, 100 k-points, spin-polarised, light settings): 21 s on 4 vCPUs (AMD EPYC).", "r²SCAN single point with exchange couplings (12 atoms, 486 k-points, spin-polarised): 5.6 min on 16 vCPUs (Intel Xeon).", "UppASD, classical Heisenberg Monte Carlo temperature scan with the model's ground state (2 spins and 660 couplings per cell, supercells of some thousands of spins): 8.0 min on 2 vCPUs (AMD EPYC).", "Together these used 1.8 vCPU-hours."]}}